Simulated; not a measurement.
{"formula": "Ti2Ta2NbB6", "space_group": "Cmmm", "property": "optical response and colour of a metal", "method": {"name": "r²SCAN", "program": "dft", "known_error": "In our tests on 21 metals, its reflectance near 633 nm missed the measured one by 4 percentage points in the median, but by 19 to 28 in copper, TiN and AuAl₂, and in an earlier test by 38 in VN."}, "notes": ["The spectrum is that of independent particles, without local fields or spin–orbit coupling. The free electrons' damping isn't calculated, but taken as 0.1 eV. The transitions between bands are smeared by 0.1 eV, and their lifetimes, which would smooth peaks and dips, are left out.", "A reflectance is a flat surface's at normal incidence, and the colour is that of its mirror reflection in daylight. They and ε are means over polarisations. The film is free-standing and has that mean ε, and the sunlight is AM1.5G. The sphere is far smaller than the wavelength, and a value for a range is a mean over photon energy.", "The lowest plasmon is taken as the first energy at which ε₁ rises through zero with an ε₂ under 2, or under 5 if that zero is sharp. The strongest peak of energy loss can lie far higher. Over 8 eV ε₁ often grazes zero, so the plasmon can be many eV wide, and another zero could have counted. Its energy hasn't been tested against measurement."], "structure": {"cell": {"a": 3.095, "b": 22.518, "c": 3.276}, "sites": [["Ti", "4i", 0, 0.3863, 0], ["Ta", "4j", 0, 0.1931, 0.5], ["Nb", "2a", 0, 0, 0], ["B", "4i", 0, 0.2727, 0], ["B", "4j", 0, 0.0824, 0.5], ["B", "4j", 0, 0.4595, 0.5]], "relaxed_in": "r²SCAN", "starting_structure": "a calculated one from the Open Quantum Materials Database"}, "values": {"unscreened_plasma_energy_of_free_electrons_eV": 3.75, "least_unscreened_plasma_energy_over_polarisations_eV": 3.11, "polarisation_of_plasmon_and_onset": "along a", "lowest_plasmon_eV": 22.6, "interband_onset_eV": null, "reflectance_percent": {"450 nm": 45, "550 nm": 49, "633 nm": 52, "650 nm": 53}, "permittivity_at_633_nm": {"ε1": 1.7, "ε2": 20}, "interband_ε2": {"0.5 eV": 54, "0.75 eV": 45, "1 eV": 36, "1.25 eV": 30, "1.5 eV": 27, "2 eV": 19, "3 eV": 15, "5 eV": 10}, "colour_CIELAB": {"L*": 75, "a*": 2, "b*": 4, "C*": 4}, "sunlight_absorbed_by_an_opaque_piece_percent": 45, "daylight_through_a_10_nm_film_percent": 26, "width_of_hyperbolic_range_eV": 0.0, "absorption_of_a_small_sphere_in_water_um2_per_um3": {"400 to 700 nm": 13, "700 to 1350 nm": 4.9}, "mean_interband_ε2_from_800_to_2500_nm": 37}, "ground_state": {"method": "r²SCAN", "program": "dft", "energy_above_hull_meV_per_atom": 18, "magnetic_order": "none"}, "notes_on_the_results": {"notes": ["The free electrons' plasma energy is 3.75 eV (4.5 along a, 3.1 along b and 3.4 along c). The plasmon is given for light polarised along a, where the crystal conducts best. That polarisation's ε₁ first rises through zero at 1.64 eV, but with an ε₂ of 20 that is too damped to count as a plasmon. The lowest zero that is sharp, or has little loss, is the plasmon at 22.60 eV.", "For light polarised along a, the ε₂ of the transitions between bands is already over 1 at 0.3 eV, the lowest energy that is looked at, so no onset is given. A clear window, in which it stays under 1 just above the plasmon, is looked for only where the plasmon lies under 5 eV.", "At 633 nm, by axis, ε is 2.9 + 19i along a, −1.6 + 21i along b and 3.7 + 19i along c. Depending on the polarisation, it reflects 51% along a, 56% along b and 50% along c, a contrast of 6 points.", "The absorption of a small sphere of it in water has no strong, clear peak between 0.5 and 5 eV, but rises to 45 μm² per μm³ by 5 eV. The sphere's plasmon needs ε₁ near −3.5 and a small ε₂.", "From 6.23 eV to 8 eV, the highest that is looked at, ε₁ is negative for one polarisation and positive for another, and that is the widest of several such stretches. But to count as hyperbolic it has to be larger in size than ε₂ in both, and no such range is 0.05 eV wide. Within that stretch it comes nearest at 7.44 eV, where ε is −1.3 + 8.4i along a, 0.73 + 7.9i along b and −0.50 + 7.6i along c."]}, "run_times": {"this_property": ["r²SCAN single point with independent-particle optics (11 atoms, 630 k-points, 315-point k-mesh for the optics, 106 bands, k·p interpolation between the k-points): 66 s on 4 vCPUs (AMD EPYC)."]}}